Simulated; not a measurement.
{"formula": "Sr3Si4", "space_group": "P4_2/mnm", "property": "electric field gradients and quadrupole couplings", "method": {"name": "r²SCAN", "program": "dft", "known_error": "In our tests on 74 crystals, 83 quadrupole couplings of various elements lay typically 10% from the measured ones, and within 25% four times in five, though small ones can be far off."}, "notes": ["The gradients are for atoms at rest. Vzz is the tensor's principal value of largest size. A coupling is the size of eQVzz/h, for the isotope's tabulated quadrupole moment Q (Stone, IAEA, INDC(NDS)-0833, 2021). A site's number counts its element's sites in the structure's order."], "caution": "Some of these results are doubtful; see the notes after them.", "values": {"sites": {"Sr1": {"Vzz_1e21_V_per_m2": 1.48, "asymmetry": 0.0, "Vzz_axis": "along c", "isotope": "87Sr", "quadrupole_coupling_size_MHz": 10.9, "highest_NQR_line_MHz": 1.82}, "Sr2": {"Vzz_1e21_V_per_m2": -4.11, "asymmetry": 0.31, "Vzz_axis": "along c", "isotope": "87Sr", "quadrupole_coupling_size_MHz": 30.3, "highest_NQR_line_MHz": 5.02}, "Sr3": {"Vzz_1e21_V_per_m2": 2.24, "asymmetry": 0.67, "Vzz_axis": "along c", "isotope": "87Sr", "quadrupole_coupling_size_MHz": 16.6, "highest_NQR_line_MHz": 2.66}, "Si1": {"Vzz_1e21_V_per_m2": -1.87, "asymmetry": 0.08}, "Si2": {"Vzz_1e21_V_per_m2": -2.48, "asymmetry": 0.82}}}, "structure": {"cell": {"a": 8.186, "c": 11.334}, "sites": [["Sr", "4d", 0, 0.5, 0.25], ["Sr", "4e", 0, 0, 0.1692], ["Sr", "4f", 0.3356, 0.3356, 0], ["Si", "8i", 0.092, 0.7001, 0], ["Si", "8j", 0.1999, 0.1999, 0.3494]], "relaxed_in": "r²SCAN", "starting_structure": "a guess, made by putting other elements into another crystal's structure, and relaxing or resizing it with learned potentials"}, "ground_state": {"method": "r²SCAN", "program": "dft", "energy_above_hull_meV_per_atom": 20, "magnetic_order": "none"}, "notes_on_the_results": {"notes": ["Where the asymmetry is near 1, Vzz's sign and axis say little.", "The remaining notes are on the crystal's structure and ground state.", "Another structure of this formula, one from Alexandria in space group Immm, lies 6 meV per atom below the crystal.", "In r²SCAN, a gap as narrow as this crystal's is often half the real one, or less."]}, "run_times": {"this_property": ["r²SCAN single point with electric field gradients (28 atoms, 64 k-points): 11 s on 16 vCPUs (Intel Xeon)."]}}